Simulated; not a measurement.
{"formula": "LaGaTe2", "space_group": "P2_1/m", "property": "point defect", "of": {"defect": "As on Te's site", "site": ["Te", "2e", 0.7241, 0.25, 0.9306]}, "method": {"name": "r²SCAN+rVV10 supercell at one k-point, searched from several starting structures in PBEsol, corrected for its size, and set against HSE06's band edges", "program": "VASP 6.6.1, with our DFT code for the band edges and the permittivity, and pydefect 0.10.1 for the correction", "known_error": "Twenty-four acceptors' levels were 0.26 eV from measured ones on average, and mostly too deep; formation energies were 0.5 eV off for Schottky and Frenkel pairs, nearly all in halides, and a like calculation of neutral oxygen vacancies was 0.8 eV off."}, "notes": ["Only the nearest neighbours are listed, so longer bonds may be left out.", "The remaining notes are on the crystal's structure and ground state.", "The gap in r²SCAN+rVV10 is typically 20 to 30% too narrow, by our tests."], "caution": "Some of these results are doubtful; see the notes after them.", "values": {"host_band_gap_eV": 1.52, "stable_charges": [1, -1], "further_charges_may_be_stable": true, "transition_levels": [{"charges": "+1/-1", "above_valence_band_eV": 0.13, "below_conduction_band_eV": 1.39}], "formation_energy_with_fermi_level_at_valence_band_top_eV": {"+1": 1.1, "0": 1.25, "-1": 1.37}, "formation_energy_with_fermi_level_in_mid_gap_eV": 0.61, "growth_for_these_energies": {"favours_the_defect": "most", "chemical_potentials_from_elements_at_0_K_eV": {"As": -0.88, "Te": -0.83}, "in_equilibrium_with": ["the phases into which the crystal would decompose, in its place", "solid GaTe from the Materials Project", "solid GaAs from the Materials Project"]}}, "structure": {"cell": {"a": 6.293, "b": 4.503, "c": 8.839, "beta": 110.32}, "sites": [["La", "2e", 0.1359, 0.25, 0.2919], ["Ga", "2e", 0.2663, 0.25, 0.8125], ["Te", "2e", 0.7043, 0.25, 0.4207], ["Te", "2e", 0.7241, 0.25, 0.9306]], "relaxed_in": "r²SCAN+rVV10", "starting_structure": "a calculated one from the Alexandria database"}, "ground_state": {"method": "r²SCAN+rVV10", "program": "our DFT code", "energy_above_hull_meV_per_atom": 23, "magnetic_order": "none"}, "notes_on_the_results": {"notes": ["Charges from +1 to −1 were calculated, in a supercell of 48 atoms whose images lie 11.0 Å apart. There, at one mean-value k-point, away from Γ, VASP relaxed ten defect structures with PBEsol, and then, with r²SCAN+rVV10, the best at each charge that the defect held. A relaxation stops, often at its first step in the second functional, once it is predicted to gain under 4 meV more in the first or 8 meV in the second, and that gain is counted. One that runs out of steps may have up to 50 meV left. The size correction (after Kumagai and Oba) uses a static permittivity of 20 to 39 by axis. Of two sites it is on the one that is lowest at a charge of −1, by 0.16 eV in PBEsol. Its other charges were started only there, and on another site its levels may differ.", "Aligned by the mean electrostatic potential, HSE06's valence-band top lies 0.10 eV below r²SCAN+rVV10's, and its conduction-band bottom 0.15 eV above r²SCAN+rVV10's, whose gap is 1.27 eV with the supercell's settings. These values leave out spin–orbit coupling, which narrows the ground state's gap by 0.06 eV. Unless it is said below, a deep level stays put while those edges move, so its depth changes by that edge's shift.", "The level (+1/−1) takes more than one electron at once, but there the charge 0 lies 0.01 eV higher, so near that a negative U isn't shown.", "At a charge of −1, it has 3 Ga at 2.56 to 2.84 Å, where Te had 3 Ga at 2.70 to 3.18 Å. At a charge of +1, it has 3 Ga at 2.37 to 3.02 Å, where Te had 3 Ga at 2.70 to 3.18 Å, and lies 0.4 Å off the site, and one Ga atom has moved 0.8 Å towards the defect's site.", "These energies put the crystal 23 meV per atom above its competing phases of other formulas, which is within the functional's error, so it is taken as level with them, which narrows the chemical potentials' range or fixes them.", "Much of the conduction-band bottom lies on La, whose 4f levels r²SCAN+rVV10 misplaces, so the defect's levels are less sure than usual.", "With the Fermi level less than 0.15 eV below the conduction-band bottom its energy is below zero, so it would form until it had pushed the Fermi level back."]}, "run_times": {"this_property": ["Our DFT code, r²SCAN single point, 2 runs (8 atoms): 6 s (36 k-points) and 18 s (160 k-points) on 4 vCPUs (Intel Xeon).", "Our DFT code, r²SCAN single point with band energies, 4 runs (8 atoms, 36 k-points): from 8 s (bands at 20 k-points) to 18 s (bands at 110 k-points) on 4 vCPUs, summing to 52 s.", "Our DFT code, r²SCAN single point with band energies (8 atoms, 36 k-points, bands at 46 k-points): 5 s on 16 vCPUs (AMD EPYC).", "Our DFT code, HSE06 single point with band energies (8 atoms, 72 k-points, bands at 6 k-points): 4.0 min on 16 vCPUs (Intel Xeon).", "Our DFT code, r²SCAN single point with band energies (8 atoms, 96 k-points, bands at 4 k-points): 7 s on 4 vCPUs (AMD EPYC 9R45).", "Our DFT code, r²SCAN DFPT Γ-point phonons, permittivity and Born charges with their ground state (8 atoms, 96 k-points, 288-point k-mesh for the density and further k-points of its own for the field's response): 99 s on 16 vCPUs (AMD EPYC).", "pydefect, finite-size charge corrections, 9 runs: 2 to 5 s each on 4 vCPUs (Intel Xeon), summing to 30 s.", "Its runs, timed or not, include those on the perfect crystal, and any on an element, but not those behind its hull of competing phases."]}}